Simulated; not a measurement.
{"formula": "C5H9NO3S", "space_group": "P-1", "property": "refractive index and optical absorption", "method": {"name": "r²SCAN+rVV10 by independent particles, moved to HSE06's gap, without excitons, local fields, phonons or spin–orbit coupling", "program": "dft", "known_error": "In our tests on three crystals of molecules or rare-gas atoms the refractive index was 6 to 9% too high, partly because their relaxed cells are denser than the measured ones."}, "notes": ["Local fields, which are strong in a molecule or a molecular ion, would lower the index most along its bonds, and can halve the birefringence, though they hardly changed a carbonate's.", "The onsets rest on HSE06's gap, which is too narrow in such crystals, and leave out excitons, which lower a real edge and so take back much of that error, or reverse it. In our two tests, that gap lay 0.3 and 0.4 eV above the measured edge of absorption.", "Coordinates of k are in the reciprocal axes of the conventional cell.", "The remaining notes are on the crystal's structure and ground state.", "In a crystal of molecules, the gap in r²SCAN+rVV10 was typically 35 to 45% narrower than by G₀W₀ in our tests."], "caution": "The crystal's structure or ground state is in some doubt; see the notes after the results.", "values": {"refractive_index_at_long_wavelengths": 1.7, "electronic_permittivity": 2.91, "refractive_index_at_589_nm": 1.74, "refractive_index_at_589_nm_by_polarisation": {"at 26° from b": 1.54, "at 53° from c": 1.72, "at 40° from c": 1.95}, "birefringence_at_long_wavelengths": 0.349, "birefringence_at_589_nm": 0.407, "abbe_number": 23, "onset_of_direct_absorption_at_1_per_μm_eV": 3.88, "onset_above_band_gap_eV": 0.12, "onset_of_direct_absorption_at_10_per_μm_eV": 3.89, "direct_absorption_at_589_nm_per_μm": 0, "efficiency_of_an_ideal_solar_cell_0.5_μm_thick_by_direct_absorption_percent": 0.1}, "structure": {"cell": {"a": 5.146, "b": 7.613, "c": 9.454, "alpha": 90.3, "beta": 103.07, "gamma": 99.71}, "sites": [["C", "2i", 0.0046, 0.2834, 0.3867], ["C", "2i", 0.0992, 0.7803, 0.9526], ["C", "2i", 0.2652, 0.8205, 0.69], ["C", "2i", 0.316, 0.3211, 0.77], ["C", "2i", 0.3191, 0.348, 0.613], ["H", "2i", 0.0425, 0.1355, 0.0992], ["H", "2i", 0, 0.3584, 0.0582], ["H", "2i", 0.1786, 0.8241, 0.0666], ["H", "2i", 0.1408, 0.3663, 0.7954], ["H", "2i", 0.2855, 0.9478, 0.409], ["H", "2i", 0.3121, 0.1813, 0.7963], ["H", "2i", 0.3246, 0.487, 0.5851], ["H", "2i", 0.4902, 0.3032, 0.5826], ["H", "2i", 0.4986, 0.401, 0.8375], ["O", "2i", 0.0711, 0.2426, 0.5258], ["O", "2i", 0.1389, 0.3947, 0.3295], ["O", "2i", 0.3423, 0.0093, 0.3261], ["N", "2i", 0.4042, 0.9035, 0.6057], ["S", "2i", 0.3946, 0.8137, 0.8761]], "relaxed_in": "r²SCAN+rVV10", "starting_structure": "a measured one from the Crystallography Open Database"}, "ground_state": {"method": "r²SCAN+rVV10", "program": "dft", "energy_above_hull_meV_per_atom": 286, "magnetic_order": "none"}, "notes_on_the_results": {"notes": ["Every transition is moved up by 0.94 eV, which makes the least direct gap 3.88 eV, as in HSE06. The band gap in HSE06 is 3.76 eV, and without phonons nothing is absorbed between the two.", "The transition across r²SCAN+rVV10's least direct gap, at a point near k = (−0.3, 0.11, 0.15), is weak: its Kane energy 2|p|²/m is 0.43 eV, as a mean over polarisations. No transition at that point up to 3.0 eV higher has a mean Kane energy of 1 eV. But absorption is strong just above that gap, so the transition across the least direct gap doesn't describe the edge.", "Some polarisation reaches 1 per μm at 3.88 eV, and each has done so by 5.27 eV. But they don't all reach it at once until 5.64 eV.", "Up to 11 eV, the mean ε₂, smoothed by 0.1 eV, has 5 peaks, of which the lowest in energy and the most prominent are 1.8 at 4.1 eV, 2.4 at 5.9 eV, 1.2 at 7.1 eV and 2.4 at 9.0 eV.", "The remaining notes are on the crystal's structure and ground state.", "The crystal's relaxation moved far from the starting structure.", "Its volume ends 10% smaller and its cell's b ends 8% shorter than in the measured structure from which it began. The calculation leaves out thermal and zero-point expansion.", "Another structure of this formula, a measured one (COD 7210398) in space group P1, made of separate C₅H₉O₃NS molecules whose atoms are bonded differently, lies 152 meV per atom below the crystal."]}, "run_times": {"this_property": ["HSE06 single point with band energies (38 atoms, 32 k-points, bands at 5 k-points): 29 s on 16 vCPUs (AMD EPYC).", "r²SCAN+rVV10 single point with independent-particle optics (38 atoms, 56 k-points, 147 bands, k·p interpolation between the k-points): 21 s on 16 vCPUs (AMD EPYC).", "r²SCAN+rVV10 single point with independent-particle optics (38 atoms, 56 k-points, 1 k-point for the optics, 53 empty bands): 20 s on 16 vCPUs (AMD EPYC).", "Together these used 19 vCPU-minutes."]}}